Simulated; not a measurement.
{"title": "The residual resistivity of TaN (WC type) with O on sites of N, 2.9 for each 100 of all its sites, which is 6% of its N sites: a null result", "composition, at.%": {"Ta": 50.0, "N": 47.1, "O": 2.9}, "the perfect crystal": "TaN (WC type), P-6m2 (187)", "series": ["The residual resistivity of TaN (WC type) with O on sites of N", "The residual resistivity of TaN (WC type) with defects, about 3 for each 100 of all the crystal's sites", "The residual resistivity of nitrides with O on sites of N, about 3 for each 100 of all the crystal's sites"], "method": "The Kubo–Greenwood formula, summed by our own script on the levels and velocities of plane-wave PAW DFT in VASP 6.6.1, in r²SCAN, PBEsol and LDA, all on structures that PBEsol relaxed at 520 eV on 2×2×2 k-points. Each method has one self-consistent run on each cell, on 8 other inequivalent k-points, at 400 eV, with a Gaussian smearing of 0.1 eV and the PBE PAW datasets N, O and Ta. The runs have no spin, and no moments were tried. A periodic cell conducts perfectly by itself, so each one's conductivity, as a mean over directions, was summed with an added scattering rate η of 0.1 to 0.5 eV (a Lorentzian's half width), and fitted to 1/(ρ + aη) + cη. The result is the cells' mean ρ, and the extrapolation is our own. The atoms are at rest, so it leaves out phonons, as well as grain boundaries, surfaces, spin–orbit coupling and localisation beyond the cell.", "structures found by": "Three supercells of different shapes each had 102 Ta and 102 N sites. In each, 6 random N atoms were replaced by O. Each cell was shaken and relaxed on the learned potential PET-MAD, and PBEsol then relaxed its atoms and its cell. The disorder is frozen in, and wasn't annealed. We didn't calculate whether the crystal would hold so much, or would hold it in this form, so a real film may instead have other defects, clusters or a second phase.", "our tests": "We compared about 680 of our results with about 3 defects for each 100 sites, in PBEsol, with the dilute limit by another method and program, which they needn't match exactly. In hosts with ample carriers, about 530 defects with no spin gave a median of 0.99 times that limit, with four fifths between 0.78 and 1.22 times, and all between 0.3 and 2.5. Another 70 weak scatterers, whose limit is under 5 µΩ·cm, gave 0.8 to 2.3 times, and 34 that were run with spin 0.2 to 1.9. In semimetals and other hosts with few carriers, 46 gave 0.1 to 3.3 times. That leaves out the cases that we call unresolved and ten whose guests lay in another place, and no larger amount was compared. The functionals share these errors, so their spread is no bound on them.", "lab check": "This method narrowly passed its lab check on crystals. r²SCAN (or PBEsol, for three with moments) was off by a factor of 1.32 on average, where our limit for passing is 1.35, against the measured residual resistivities of 21 crystals with 2 to 26% of vacancies or solutes. It gave 0.6 to 1.3 times the measured value, but 3.5 times for one nitride whose perfect crystal is unstable. It put in the right order all ten pairs that differ only in amount, and whose measured values differ by over 20%. None had interstitials or exchanged atoms, and none was of NiAl, TiN, Ru, Mo, Rh or Ir.", "results": {"r²SCAN": {"the residual resistivity, in µΩ·cm": null, "what the fit gave, which isn't to be taken as the resistivity, µΩ·cm": 13.6, "the same for the perfect crystal, which should give zero, µΩ·cm": 268.8, "states at the Fermi level, per eV and atom": 0.064}, "PBEsol": {"the residual resistivity, in µΩ·cm": null, "what the fit gave, which isn't to be taken as the resistivity, µΩ·cm": 14.3, "the same for the perfect crystal, which should give zero, µΩ·cm": 179.2, "states at the Fermi level, per eV and atom": 0.065, "the perfect crystal's states there": 0.033}, "LDA": {"the residual resistivity, in µΩ·cm": null, "what the fit gave, which isn't to be taken as the resistivity, µΩ·cm": 14.6, "the same for the perfect crystal, which should give zero, µΩ·cm": 178.3, "states at the Fermi level, per eV and atom": 0.065, "the perfect crystal's states there": 0.033}}, "the relaxed cells, in PBEsol": {"density, g/cm³": 15.2, "the perfect crystal's density, g/cm³": 15.2, "swelling over the perfect crystal with as many sites, % by volume (unsure by 0.5 points or more)": 0.1, "the largest principal strain of any cell against the perfect crystal, at equal volumes, % (unsure by up to 2 points)": 0.1, "rms move of the atoms from their sites, Å": 0.01, "shortest and typical distance from an atom of the first element to the nearest of the second, Å": {"O–O": [4.1, 4.67], "O–N": [2.87, 2.87], "O–Ta": [2.22, 2.23], "N–N": [2.87, 2.88], "N–Ta": [2.19, 2.2], "Ta–Ta": [2.85, 2.86]}}, "the first cell": {"vectors, Å": [[8.767, -0.001, -8.628], [5.844, 10.123, 5.752], [7.307, -7.593, 8.628]], "atoms, Å": [["N", 1.46, 0.86, 1.44], ["N", 7.3, -4.21, 7.19], ["N", 5.84, -1.69, 4.31], ["N", 4.38, 0.84, -1.44], ["N", 4.38, 0.85, 1.44], ["N", 4.39, 0.85, 4.31], ["N", 10.23, -4.22, 4.32], ["N", 10.23, -4.22, 7.19], ["N", 8.78, -1.69, 1.44], ["N", 8.77, -1.69, 4.31], ["N", 8.76, -1.69, 7.19], ["N", 7.31, 0.84, -4.31], ["N", 7.31, 0.85, -1.43], ["N", 7.31, 0.84, 1.44], ["N", 7.3, 0.84, 4.32], ["N", 7.29, 0.83, 7.19], ["N", 5.83, 3.37, 1.44], ["N", 5.84, 3.38, 4.32], ["N", 4.38, 5.92, 4.32], ["N", 13.15, -4.22, 4.32], ["N", 5.86, 3.37, -1.43], ["N", 11.7, -1.7, -1.44], ["N", 11.7, -1.7, 1.44], ["N", 11.69, -1.69, 4.32], ["N", 11.69, -1.69, 7.19], ["N", 11.68, -1.7, 10.07], ["N", 10.23, 0.84, -4.31], ["N", 10.23, 0.85, -1.43], ["N", 10.24, 0.84, 1.44], ["N", 10.23, 0.84, 4.32], ["N", 10.22, 0.84, 7.19], ["N", 10.22, 0.84, 10.07], ["N", 8.76, 3.37, 1.44], ["N", 8.76, 3.37, 4.32], ["N", 8.76, 3.37, 7.19], ["N", 7.31, 5.91, 1.44], ["N", 7.3, 5.92, 4.31], ["N", 7.31, 5.91, 7.19], ["N", 16.08, -4.23, 1.44], ["N", 8.77, 3.37, -4.31], ["N", 14.6, -1.7, 1.44], ["N", 14.61, -1.69, 4.32], ["N", 14.62, -1.7, 7.19], ["N", 13.16, 0.83, -1.44], ["N", 13.15, 0.84, 1.44], ["N", 13.15, 0.84, 4.32], ["N", 13.15, 0.84, 7.19], ["N", 13.15, 0.84, 10.07], ["N", 11.69, 3.37, -4.31], ["N", 11.68, 3.37, -1.43], ["N", 11.69, 3.37, 1.44], ["N", 11.69, 3.37, 4.32], ["N", 11.69, 3.37, 7.19], ["N", 11.69, 3.38, 10.06], ["N", 10.22, 5.9, -1.43], ["N", 10.22, 5.91, 1.44], ["N", 10.23, 5.9, 4.31], ["N", 10.23, 5.9, 7.19], ["N", 10.23, 5.9, 10.06], ["N", 8.75, 8.43, 4.31], ["N", 2.92, -1.69, 1.43], ["N", 17.54, -1.7, 1.44], ["N", 17.53, -1.68, 4.32], ["N", 16.07, 0.84, 1.44], ["N", 16.07, 0.85, 4.31], ["N", 16.07, 0.85, 7.19], ["N", 8.77, 8.43, 1.44], ["N", 14.61, 3.38, -1.44], ["N", 14.61, 3.38, 1.44], ["N", 14.62, 3.39, 4.31], ["N", 14.61, 3.37, 7.19], ["N", 14.61, 3.37, 10.06], ["N", 8.76, -6.76, 7.19], ["N", 13.14, 5.91, -1.44], ["N", 13.15, 5.9, 1.44], ["N", 13.16, 5.9, 4.31], ["N", 13.15, 5.9, 7.19], ["N", 7.31, -4.22, 4.31], ["N", 11.69, 8.44, 1.44], ["N", 5.85, -1.69, -1.44], ["N", 5.85, -1.69, 1.43], ["N", 19.01, 0.84, 4.32], ["N", 11.69, 8.44, -1.44], ["N", 17.54, 3.37, 1.44], ["N", 17.53, 3.39, 4.31], ["N", 17.54, 3.39, 7.19], ["N", 11.69, -6.75, 4.32], ["N", 16.07, 5.91, 1.44], ["N", 10.24, -4.22, 1.44], ["N", 14.61, 8.44, -1.44], ["N", 8.77, -1.68, -4.31], ["N", 8.78, -1.69, -1.44], ["N", 20.47, 3.37, 4.31], ["N", 14.61, -6.73, 1.44], ["N", 13.14, -4.21, -1.44], ["N", 11.69, -1.69, -4.32], ["O", 2.92, 3.37, 1.44], ["O", 13.15, -4.22, 1.44], ["O", 8.77, 3.37, -1.43], ["O", 14.61, -1.69, -1.44], ["O", 5.84, 8.44, 4.31], ["O", 16.07, 5.9, 4.31], ["Ta", 16.07, -7.58, 0.02], ["Ta", 5.85, -5.06, 5.74], ["Ta", 4.39, -2.53, 2.87], ["Ta", 16.07, 2.53, 11.5], ["Ta", 2.92, 0.0, 0.0], ["Ta", 2.92, 0.0, 2.87], ["Ta", 8.77, -5.06, 2.87], ["Ta", 8.77, -5.06, 5.75], ["Ta", 8.75, -5.07, 8.61], ["Ta", 7.31, -2.53, 0.0], ["Ta", 7.31, -2.53, 2.87], ["Ta", 7.32, -2.54, 5.73], ["Ta", 5.84, 0.0, -5.75], ["Ta", 5.85, 0.0, -2.87], ["Ta", 5.85, 0.0, 0.0], ["Ta", 5.85, 0.0, 2.87], ["Ta", 5.85, 0.02, 5.73], ["Ta", 4.4, 2.52, -0.02], ["Ta", 4.4, 2.52, 2.89], ["Ta", 18.99, -2.52, 2.89], ["Ta", 11.69, -5.08, 0.0], ["Ta", 11.68, -5.07, 2.9], ["Ta", 11.69, -5.07, 5.75], ["Ta", 10.23, -2.51, -2.9], ["Ta", 10.23, -2.52, 0.02], ["Ta", 10.23, -2.54, 2.88], ["Ta", 10.23, -2.53, 5.75], ["Ta", 10.23, -2.52, 8.61], ["Ta", 8.77, 0.0, -5.75], ["Ta", 8.77, 0.0, -2.87], ["Ta", 8.77, 0.0, 0.0], ["Ta", 8.77, 0.0, 2.88], ["Ta", 8.76, 0.0, 5.75], ["Ta", 8.76, 0.0, 8.63], ["Ta", 7.29, 2.52, -2.89], ["Ta", 7.29, 2.52, 0.02], ["Ta", 7.31, 2.53, 2.88], ["Ta", 7.3, 2.53, 5.75], ["Ta", 5.84, 5.06, 0.0], ["Ta", 5.84, 5.06, 2.88], ["Ta", 5.84, 5.07, 5.75], ["Ta", 14.63, -5.07, -0.02], ["Ta", 14.63, -5.07, 2.9], ["Ta", 13.14, -2.54, -2.9], ["Ta", 13.13, -2.53, 0.0], ["Ta", 13.15, -2.52, 2.9], ["Ta", 13.15, -2.53, 5.76], ["Ta", 11.69, 0.0, -2.88], ["Ta", 11.7, 0.0, 0.0], ["Ta", 11.69, 0.0, 2.88], ["Ta", 11.69, 0.0, 5.75], ["Ta", 11.69, 0.0, 8.62], ["Ta", 11.67, -0.01, 11.49], ["Ta", 10.22, 2.52, -5.73], ["Ta", 10.24, 2.52, -2.88], ["Ta", 10.24, 2.52, 0.02], ["Ta", 10.23, 2.53, 2.88], ["Ta", 10.23, 2.53, 5.75], ["Ta", 10.23, 2.53, 8.62], ["Ta", 16.07, -2.52, 5.74], ["Ta", 8.77, 5.08, 0.02], ["Ta", 8.77, 5.06, 2.88], ["Ta", 8.77, 5.06, 5.75], ["Ta", 8.77, 5.06, 8.62], ["Ta", 7.32, 7.58, 2.86], ["Ta", 7.32, 7.59, 5.77], ["Ta", 16.09, -2.54, 0.01], ["Ta", 16.07, -2.54, 2.88], ["Ta", 14.61, 0.01, 0.02], ["Ta", 14.61, 0.0, 2.88], ["Ta", 14.61, 0.0, 5.75], ["Ta", 14.61, 0.0, 8.63], ["Ta", 13.15, 2.53, -2.87], ["Ta", 13.15, 2.53, 0.0], ["Ta", 13.15, 2.53, 2.88], ["Ta", 13.15, 2.53, 5.75], ["Ta", 13.15, 2.53, 8.62], ["Ta", 13.15, 2.55, 11.48], ["Ta", 11.68, 5.06, -2.87], ["Ta", 11.68, 5.06, 0.0], ["Ta", 11.69, 5.06, 2.88], ["Ta", 11.69, 5.06, 5.75], ["Ta", 11.69, 5.06, 8.62], ["Ta", 10.23, 7.59, 0.0], ["Ta", 10.23, 7.59, 2.88], ["Ta", 10.23, 7.59, 5.75], ["Ta", 17.53, 0.0, 2.88], ["Ta", 17.53, 0.0, 5.75], ["Ta", 16.07, 2.53, 0.0], ["Ta", 16.07, 2.53, 2.87], ["Ta", 16.07, 2.53, 5.75], ["Ta", 16.07, 2.53, 8.63], ["Ta", 14.61, 5.06, 0.0], ["Ta", 14.6, 5.05, 2.86], ["Ta", 14.6, 5.05, 5.77], ["Ta", 13.13, 7.59, -2.86], ["Ta", 13.15, 7.59, 0.0], ["Ta", 13.15, 7.59, 2.88], ["Ta", 19.0, 2.53, 2.87], ["Ta", 19.0, 2.53, 5.75], ["Ta", 17.55, 5.05, 2.85], ["Ta", 16.07, 7.59, 0.0]]}, "notes_on_the_results": {"doubts": ["This method couldn't resolve the resistivity, so none is given. The perfect crystal should give zero, but on average over the functionals it gives over half as much as these cells, as the fit can take low transitions between a crystal's own bands for scattering."]}, "run_times": ["relaxations with the learned potential PET-MAD, and not DFT, 4 runs (204 atoms): 24 to 50 s each on 4 vCPUs (AMD EPYC).", "PBEsol relaxation, in VASP, 4 runs (204 atoms): 914 to 1,858 s each on 32 vCPUs (AMD EPYC, Intel Xeon).", "r²SCAN single point with optical matrix elements, in VASP, 6 runs (204 atoms): 1,203 to 1,713 s each on 32 vCPUs (AMD EPYC).", "PBEsol single point with optical matrix elements, in VASP, 6 runs (204 atoms): 705 to 1,326 s each on 32 vCPUs (AMD EPYC, Intel Xeon).", "LDA single point with optical matrix elements, in VASP, 6 runs (204 atoms): 581 to 1,300 s each on 32 vCPUs (AMD EPYC, Intel Xeon)."]}